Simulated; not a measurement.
{"formula": "Ag3P11", "space_group": "Cm", "property": "point defect", "of": {"defect": "P vacancy", "site": ["P", "4b", 0.3333, 0.2775, 0.2676]}, "method": {"name": "r²SCAN supercell at one k-point, searched from several starting structures in PBEsol, corrected for its size, and set against HSE06's band edges", "program": "VASP 6.6.1, with our DFT code for the band edges and the permittivity, and pydefect 0.10.1 for the correction"}, "notes": ["Only the nearest neighbours are listed, so longer bonds may be left out."], "caution": "Some of these results are doubtful; see the notes after them.", "structure": {"cell": {"a": 13.049, "b": 7.587, "c": 6.637, "beta": 118.92}, "sites": [["Ag", "2a", 0, 0, 0], ["Ag", "2a", 0.2921, 0, 0.0269], ["Ag", "2a", 0.589, 0, 0.7982], ["P", "2a", 0.0832, 0, 0.7245], ["P", "2a", 0.4917, 0, 0.0485], ["P", "2a", 0.8104, 0, 0.0399], ["P", "4b", 0.0209, 0.2443, 0.5272], ["P", "4b", 0.0802, 0.2713, 0.2622], ["P", "4b", 0.2627, 0.3507, 0.498], ["P", "4b", 0.3333, 0.2775, 0.2676]], "relaxed_in": "r²SCAN", "starting_structure": "a measured one from the Crystallography Open Database"}, "values": {"host_band_gap_eV": 1.45, "stable_charges": [1, -1], "further_charges_may_be_stable": true, "transition_levels": [{"charges": "+1/-1", "above_valence_band_eV": 0.86, "below_conduction_band_eV": 0.58}], "formation_energy_with_fermi_level_at_valence_band_top_eV": {"+1": 0.71, "0": 1.71, "-1": 2.43}, "formation_energy_with_fermi_level_in_mid_gap_eV": 1.43, "growth_for_these_energies": {"favours_the_defect": "most", "chemical_potentials_from_elements_at_0_K_eV": {"P": -0.08}, "in_equilibrium_with": ["elemental Ag"]}, "opposite_growth": {"chemical_potentials_from_elements_at_0_K_eV": {"P": -0.02}, "in_equilibrium_with": ["solid AgP₁₀ (structure by analogy)"], "adds_to_formation_energy_eV": 0.06}}, "ground_state": {"method": "r²SCAN", "program": "our DFT code", "energy_above_hull_meV_per_atom": 0, "magnetic_order": "none"}, "notes_on_the_results": {"notes": ["Charges from +3 to −1 were calculated, in a supercell of 56 atoms whose images lie 10.1 Å apart. There, at one mean-value k-point, away from Γ, VASP relaxed 17 defect structures with PBEsol, and then, with r²SCAN, the best at each charge that the defect held. A relaxation stops, often at its first step in the second functional, once it is predicted to gain under 4 meV more in the first or 8 meV in the second, and that gain is counted. One that runs out of steps may have up to 50 meV left. The size correction (after Kumagai and Oba) uses a static permittivity of 10.5 to 11.4 by axis. Of three sites it is on the one that is lowest at a charge of +1, by 0.03 and 0.77 eV in PBEsol. Its other charges were started only there, and on another site its levels may differ. Of the seven sites that P has, only three were calculated.", "Aligned by the mean electrostatic potential, HSE06's valence-band top lies 0.31 eV below r²SCAN's, and its conduction-band bottom 0.16 eV above r²SCAN's, whose gap is 0.98 eV with the supercell's settings. Unless it is said below, a deep level stays put while those edges move, so its depth changes by that edge's shift.", "The level (+1/−1) takes more than one electron at once (negative U), and there the charge 0 lies 0.14 eV higher.", "At a charge of +1, one P atom nearby moves 1.7 Å, to lie between two empty sites, and then has 3 P at 2.22 to 2.31 Å. At a charge of −1, its 3 nearest P (at first 2.19 to 2.22 Å away) move by 0.2 to 0.6 Å inwards, and its nearest Ag (at first 2.54 Å away) moves about 0.5 Å outwards, and two P have formed a bond of 2.27 Å.", "The following capture's numbers are only for information, and aren't settled, since its level may in truth be shallow. At a charge of 0 the defect can capture an electron from the conduction-band bottom, which frees 0.72 eV. The atoms then move, by 3.4 amu^½ Å in mass-weighted distance, and give 0.24 eV to phonons, so the emission peaks at 0.49 eV. By the forces that set off that motion, the phonons' mean energy is 23 meV, and so the Huang–Rhys factor is 10. That makes the band 0.17 eV wide at half its height in the cold, and 0.27 eV at 300 K. The two states' parabolas cross 0.25 eV up, which is the classical barrier to capture without light. Any error in HSE06's gap passes into these energies. This capture is at the level (0/−1), 0.72 eV above the valence-band top and 0.72 eV below the conduction-band bottom. That isn't among the levels above, since the state at a charge of 0 misses being stable by 0.14 eV where it comes nearest. In that state, with one unpaired electron and 54% of the atoms' spin on two P, one P atom nearby moves 1.1 Å, to lie between two empty sites, and then has 2 P at 2.22 to 2.27 Å and 1 Ag at 2.64 Å.", "A separate search, for the crystal's neutral vacancies, which our DFT code relaxed from a learned potential's guesses, found this defect lower, with a formation energy at the valence-band top of 1.16 eV at a charge of 0, though perhaps on another site. So a stable charge or a level may be missing or wrong here.", "The remaining notes are on the crystal's structure and ground state.", "At its size, the gap in r²SCAN is typically 20 to 40% too narrow, by our tests, and can be under half the real one."], "on_the_method": {"known_error": "This sort of defect wasn't checked systematically, but donors' levels deeper than 0.1 eV were 0.4 eV from measured ones on average, and anion vacancies' 0.6 eV; formation energies were 0.5 eV off for Schottky and Frenkel pairs, nearly all in halides, and a like calculation of neutral oxygen vacancies was 0.8 eV off."}}, "run_times": {"this_property": ["Our DFT code, r²SCAN single point (14 atoms, 30 k-points): 5 s on 4 vCPUs (AMD EPYC).", "Our DFT code, HSE06 single point with band energies (14 atoms, 48 k-points, bands at 2 k-points): 5.2 min on 16 vCPUs (Intel Xeon).", "Our DFT code, r²SCAN single point with band energies (14 atoms, 75 k-points, bands at 4 k-points): 10 s on 4 vCPUs (AMD EPYC).", "Our DFT code, r²SCAN DFPT Γ-point phonons, permittivity and Born charges with their ground state (14 atoms, 75 k-points, further k-points of its own for the field's response): 99 s on 16 vCPUs (AMD EPYC).", "pydefect, finite-size charge corrections, 18 runs: 2 to 5 s each on 4 vCPUs, summing to 47 s.", "Its runs, timed or not, include those on the perfect crystal, and any on an element, but not those behind its hull of competing phases."]}}